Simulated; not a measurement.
{"formula": "Ba3In2WO9", "space_group": "Immm", "property": "band gap", "method": {"name": "HSE06, without phonons or spin–orbit coupling, but for the values that name the coupling", "program": "dft", "known_error": "In our tests on 25 oxides of early transition metals to which it gave 2 to 4 eV, HSE06 missed the measured gap, mostly an edge of absorption, by 0.4 eV on average, and was usually too wide."}, "notes": ["The change that spin–orbit coupling makes to the gap is from HSE06 made self-consistent with it.", "Coordinates of k are in the reciprocal axes of the conventional cell."], "caution": "The crystal's structure or ground state is in some doubt; see the notes after the results.", "values": {"band_gap_eV": 3.82, "gap_type": "indirect", "valence_top_at": "Γ", "conduction_bottom_at": "zone-boundary point k = (0, 0, 1)", "least_direct_gap_eV": 3.87, "least_direct_gap_at": "zone-boundary point k = (0, 0, 1)", "band_gap_with_spin_orbit_eV": 3.78, "least_direct_gap_with_spin_orbit_eV": 3.84}, "structure": {"cell": {"a": 5.891, "b": 8.334, "c": 17.685}, "sites": [["Ba", "4g", 0, 0.234, 0], ["Ba", "8l", 0, 0.2586, 0.3383], ["In", "2b", 0, 0.5, 0.5], ["In", "2c", 0.5, 0.5, 0], ["In", "4i", 0, 0, 0.1701], ["W", "4j", 0.5, 0, 0.3332], ["O", "4h", 0, 0.2424, 0.5], ["O", "8l", 0, 0.2694, 0.1714], ["O", "8m", 0.2495, 0, 0.0872], ["O", "8m", 0.2636, 0, 0.2563], ["O", "8m", 0.2713, 0, 0.4095]], "relaxed_in": "r²SCAN", "starting_structure": "a calculated one from the Materials Project"}, "ground_state": {"method": "r²SCAN", "program": "dft", "energy_above_hull_meV_per_atom": 0, "band_gap_eV": 2.85, "band_gap_with_spin_orbit_eV": 2.8, "magnetic_order": "none"}, "notes_on_the_results": {"notes": ["The remaining notes are on the crystal's structure and ground state.", "Learned potentials relaxed some other structures of this formula and put them higher, and DFT didn't calculate them, so one may still be lower."]}, "run_times": {"this_property": ["HSE06 single point with band energies, 2 runs (30 atoms): 30 s (9 k-points, bands at 1 k-point) and 77 s (32 k-points, bands at 4 k-points) on 16 vCPUs (AMD EPYC).", "HSE06+SOC single point with band energies (30 atoms, 9 k-points, bands at 1 k-point): 90 s on 32 vCPUs (AMD EPYC).", "Together these used 77 vCPU-minutes."]}}